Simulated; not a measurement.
{"formula": "Sc6IrGe2", "space_group": "P-62m", "property": "magnetic ordering temperature, exchange couplings and magnons", "method": {"name": "r²SCAN linear response, with a classical Monte Carlo", "program": "The DFT code and UppASD 6.0.2"}, "notes": ["The spins are turned slightly, with all the electrons free to relax, and the energy is mapped on E = −Σ J e·e over pairs of unit vectors, so a positive J favours parallel spins.", "The Curie–Weiss temperature is much rougher than an ordering temperature, and can have the wrong sign where couplings compete.", "A coupling's neighbours are the number of such pairs that an atom of its first site has, on average.", "An element's sites are numbered as they come in the structure.", "The values leave out spin–orbit coupling."], "caution": "Some of these results are doubtful; see the notes after them.", "structure": {"cell": {"a": 7.301, "c": 4.003}, "sites": [["Sc", "3f", 0.4052, 0, 0], ["Sc", "3g", 0.749, 0, 0.5], ["Ir", "1a", 0, 0, 0], ["Ge", "2d", "1/3", "2/3", 0.5]], "relaxed_in": "r²SCAN", "starting_structure": "a calculated one from the Open Quantum Materials Database"}, "values": {"curie_temperature_K": 84, "mean_field_temperature_K": 115, "curie_weiss_temperature_K": 114, "model_keeps_the_order": true, "magnon_bandwidth_meV": 306, "mean_spins_with_what_they_induce_μB": {"Sc1": 0.35, "Sc2": 0.19}, "chief_couplings": [{"pair": "Sc2–Sc2", "distance_Å": 3.17, "neighbours": 2, "J_meV": 0.12}, {"pair": "Sc2–Sc2", "distance_Å": 4.0, "neighbours": 2, "J_meV": -0.35}, {"pair": "Sc1–Sc2", "distance_Å": 3.21, "neighbours": 2, "J_meV": 3.35}, {"pair": "Sc1–Sc2", "distance_Å": 3.27, "neighbours": 4, "J_meV": 1.81}, {"pair": "Sc1–Sc1", "distance_Å": 3.84, "neighbours": 4, "J_meV": 2.81}, {"pair": "Sc1–Sc1", "distance_Å": 4.0, "neighbours": 2, "J_meV": 4.34}, {"pair": "Sc1–Sc1", "distance_Å": 5.12, "neighbours": 2, "J_meV": -3.45}, {"pair": "Sc1–Sc1", "distance_Å": 5.55, "neighbours": 8, "J_meV": 0.68}, {"pair": "Sc1–Sc1", "distance_Å": 7.3, "neighbours": 2, "J_meV": -1.58}, {"pair": "Sc1–Sc1", "distance_Å": 7.3, "neighbours": 4, "J_meV": 0.02}]}, "ground_state": {"method": "r²SCAN", "program": "dft", "energy_above_hull_meV_per_atom": 53, "magnetic_order": "ferromagnetic"}, "notes_on_the_results": {"notes": ["No d or f shell in it has a moment of over 0.25 μB, so the model takes the atoms with the largest moments for its spins. Such moments needn't act as rigid spins, so its temperatures may be far off.", "In this calculation it is a metal.", "All of one atom's couplings add up to: Sc1 +35.9, Sc2 +19.2 meV. The model fades them out between 12 and 24 Å, and each sum is of the faded ones, though the chief couplings are given whole.", "In the model this order is stable against every small turn, so no spiral, canting or other order lies lower.", "Moments this small change their size as they turn, which the model leaves out, so the temperatures may be wrong by a factor of two or more. Couplings that oppose this order cancel 33% of those that favour it. The Monte Carlo's figure is sensitive to errors in that share.", "The magnons are from linear spin-wave theory without anisotropy, and the stiffness D of ħω = Dq² is 724 meV Å², the geometric mean of three principal values that run from 550 to 1300. That is an exchange stiffness A of 2.5 pJ/m. But the long waves depend too much on distant couplings for that to be given as a value. The higher magnons would be broadened by the electrons' spin flips. The model holds these small moments at a fixed size, so its magnons may be far off.", "The response is on a k-mesh of 588 points, with a smearing of 0.1 eV.", "A metal's distant couplings converge slowly. In our test on 142 metals of up to 16 atoms, by the force theorem, a k-mesh 1.5 times as fine, with the couplings faded out by 36 Å, changed the mean-field temperature by a median 1%. It changed those stiffnesses and magnon speeds that we would give as values by a median 3%, and one in ten by over 14%, and it reversed the order's stability against small turns in 9 of the metals.", "The remaining notes are on the crystal's structure and ground state.", "DFT often gives a metal weak moments that the real one lacks, so this one's may not be real."]}, "run_times": {"this_property": ["r²SCAN single point (9 atoms, 112 k-points, spin-polarised, light settings): 19 s on 4 vCPUs (Intel Xeon).", "r²SCAN single point with exchange couplings (9 atoms, 588 k-points, spin-polarised): 8.2 min on 16 vCPUs (Intel Xeon).", "UppASD, classical Heisenberg Monte Carlo temperature scan with the model's ground state and spin waves (6 spins and 5,628 couplings per cell, supercells of some thousands of spins): 6.5 min on 4 vCPUs (AMD EPYC).", "Together these used 2.7 vCPU-hours."]}}